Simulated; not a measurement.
{"formula": "ThPuP2", "space_group": "R-3m", "property": "relaxed structure and formation energy", "method": {"name": "r²SCAN", "program": "dft", "known_error": "On compounds of Pa to Cm in our tests, with or without rVV10, it missed over 50 measured formation enthalpies by 0.07 to 0.08 eV per atom and 147 volumes by 2.2% on average."}, "notes": ["A learned potential took the relaxation's first steps, and DFT finished it. No distortion of lower symmetry was looked for, except any that an order of spins or orbitals brings, so the crystal may be unstable against one.", "The hull is built from a list of measured and predicted phases of these elements, in the same method. Most of those were relaxed by a learned potential and then loosely by DFT, which in a few left the potential's cell as it was.", "In our tests the cohesive energies of Th to Cm missed by up to 1 eV per atom.", "The density takes Pu's mass number as 244.", "The states at the Fermi level are averaged over about 0.1 eV.", "Our list of phases has no other structure of this formula, so none was compared.", "A partly filled 5f shell has several states in r²SCAN, and a calculation can end in one that is up to 0.1 eV per atom above the lowest, with another gap and another ranking of the magnetic orders. In our tests, r²SCAN's volumes for metals with moments on plutonium ran from 6% too small to 10% too large.", "The moments on plutonium are the spins alone, without the orbital moment, which opposes the spin and is usually as large or larger. The real moments on plutonium, and their order, may be quite different, and in many such metals they vanish. With five 5f electrons plutonium's real moment is about 1 μB at most, and with six it is zero, so a larger spin here doesn't mean a larger real moment.", "Thorium and plutonium have no stable isotopes, so this crystal is radioactive.", "r²SCAN can give a metal moments that are too large, or that the real one lacks, and can choose the wrong order."], "caution": "Some of these results are doubtful; see the notes after them.", "structure": {"cell": {"a": 4.109, "c": 20.099}, "sites": [["Th", "3a", 0, 0, 0], ["Pu", "3b", 0, 0, 0.5], ["P", "6c", 0, 0, 0.2487]], "relaxed_in": "r²SCAN", "before_relaxation": {"source": "a calculated one from the Alexandria database", "space_group": "R-3m", "cell": {"a": 4.101, "c": 19.807}, "sites": [["Th", "3a", 0, 0, 0], ["Pu", "3b", 0, 0, 0.5], ["P", "6c", 0, 0, 0.2468]]}}, "values": {"formation_energy_eV_per_atom": -1.684, "energy_above_hull_meV_per_atom": 0, "cohesive_energy_eV_per_atom": 5.67, "band_gap_eV": 0.0, "states_at_fermi_level_per_eV_per_atom": 0.23, "unenhanced_sommerfeld_coefficient_mJ_per_K2_per_mol_of_atoms": 0.53, "density_g_per_cm3": 9.12, "volume_Å3_per_atom": 24.49, "magnetic_order": "antiferromagnetic", "kind_of_order_is_decided_in_this_method": true, "net_moment_μB_per_formula_unit": 0.0, "formation_energy_with_spin_orbit_eV_per_atom": -1.68, "band_gap_with_spin_orbit_eV": 0.0, "states_at_fermi_level_with_spin_orbit_per_eV_per_atom": null, "dimensions_of_bonding": 3, "is_polar": false, "nearest_neighbours_Å": {"Pu–P": 2.89, "Th–P": 2.92}, "neighbours": {"Th": "6 P at 2.92 Å [ThP₆ octahedron]", "Pu": "6 P at 2.89 Å [PuP₆ octahedron]", "P": "3 Pu at 2.89 Å and 3 Th at 2.92 Å"}, "lowest_mixture_of_other_formulas": [{"formula": "Th5Pu3P8", "space_group": "R-3m", "share_of_atoms": 0.5, "formation_energy_eV_per_atom": -1.69, "structure_is_from": "Alexandria"}, {"formula": "Th3Pu5P8", "space_group": "R-3m", "share_of_atoms": 0.5, "formation_energy_eV_per_atom": -1.646, "structure_is_by_analogy": true}], "energy_above_that_mixture_meV_per_atom": -16}, "notes_on_the_results": {"notes": ["The values with spin–orbit coupling rest on a further run, with no atom moved and the spins started along c. All the others leave it out. With Pa to Cm we haven't tested the coupling's effect on the formation energy against measurement, and it can differ much between functionals and between programs. The states vary steeply with energy near the Fermi level, so their average can be far from the density at that level itself.", "Through its 6 P, Th shares edges with 6 Th and 6 Pu, and corners with 6 Pu. Through its 6 P, Pu shares edges with 6 Th and 6 Pu, and corners with 6 Th.", "The formation energy is relative to fcc Th, distorted δ-Pu (not its usual form, antiferromagnetic in r²SCAN, unlike the real metal) and black P (measured enthalpies usually start from red P or else from white P, which lies higher).", "The relaxed crystal is itself among the listed phases, one from Alexandria.", "It has no gap, as the valence and conduction bands overlap, by at least 0.44 eV. DFT can miss strong correlation in the 5f bands of plutonium, so the real states at the Fermi level may be quite different.", "With spin–orbit coupling it has no gap, as the valence and conduction bands overlap by at least 0.43 eV. Without it there is none, as they overlap by at least 0.44 eV. The two overlaps come from different k-points, so a change in them needn't all be the coupling's."]}, "run_times": {"relaxation_and_ground_state": ["The learned potential PET-OMat, first guess at the structure, which DFT may not use (4 atoms): 9 s on 4 vCPUs (AMD EPYC).", "r²SCAN single point, 5 runs (spin-polarised): from 20 s (4 atoms, 500 k-points, light settings) to 49 s (8 atoms, 432 k-points) on 4 vCPUs, summing to 2.6 min.", "r²SCAN single point, 4 runs (spin-polarised, light settings): from 35 s to 2.1 min (both of those: 16 atoms, 128 k-points) on 16 vCPUs (Intel Xeon), summing to 5.3 min.", "r²SCAN relaxation, 3 runs (spin-polarised): from 23 s (8 atoms, 256 k-points, 4 steps) to 81 s (4 atoms, 2,048 k-points, 4 steps) on 16 vCPUs, summing to 2.1 min.", "r²SCAN single point with band energies, 4 runs (8 atoms, 432 k-points, spin-polarised): from 20 s (bands at 34 k-points) to 40 s (bands at 438 k-points) on 16 vCPUs, summing to 1.8 min.", "r²SCAN single point with density of states (8 atoms, 98 k-points, 784-point k-mesh for the density of states, spin-polarised): 11 s on 16 vCPUs (AMD EPYC).", "r²SCAN+SOC single point with density of states (8 atoms, 98 k-points, 784-point k-mesh for the density of states): 2.4 min on 16 vCPUs (Intel Xeon).", "r²SCAN+SOC single point with band energies (8 atoms, 98 k-points, bands at 9 k-points): 45 s on 16 vCPUs (Intel Xeon).", "Together these used 3.5 vCPU-hours."]}}